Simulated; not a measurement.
{"formula": "Na2MnGaF8", "space_group": "Cmmm", "property": "magnetic ground state among collinear orders", "method": {"name": "r²SCAN+U (U = 1.7 eV on Mn)", "program": "dft", "known_error": "On oxides and halides with a U in our tests, it told rightly whether a magnet has a net moment or is an antiferromagnet in 158 of 184, missed measured ordered moments by 0.3 μB on average, and gave an order to 10 of 11 that really have none. Its competing phases and elements may have used any of our builds. Put on one zero, their energies agreed within 0.13 meV per atom in nine of ten, but about one magnetic run in fifty ended in another state."}, "notes": ["The moments are spins alone, and a site's is that within a sphere whose radius is about 0.4 of its atom's shortest bond.", "In our tests on five chlorides and bromides, the gap in r²SCAN with a U was up to 1.5 eV too narrow. We have tested no fluoride, whose gap may be several eV too narrow."], "caution": "Some of these results are doubtful; see the notes after them.", "structure": {"cell": {"a": 6.791, "b": 7.1, "c": 6.246}, "sites": [["Na", "4k", 0, 0, 0.2547], ["Mn", "2b", 0.5, 0, 0], ["Ga", "2c", 0.5, 0, 0.5], ["F", "4g", 0.2341, 0, 0], ["F", "4h", 0.2318, 0, 0.5], ["F", "8n", 0, 0.3238, 0.2586]], "relaxed_in": "r²SCAN+U (U = 1.7 eV on Mn)", "starting_structure": "a calculated one from the Alexandria database"}, "values": {"magnetic_order": "antiferromagnetic", "kind_of_order_is_decided_in_this_method": true, "net_moment_μB_per_formula_unit": 0.0, "site_moments_μB": {"Mn": [3.24, -3.24]}, "list_of_orders": [{"order": "the ground state's order (spins opposed in half of the Mn–Mn pairs at 4.91 Å and all at 6.25 Å)", "energy_meV_per_magnetic_atom": -0.6}, {"order": "spins opposed in none of the Mn–Mn pairs at 4.91 Å and all at 6.25 Å", "energy_meV_per_magnetic_atom": -0.5}, {"order": "spins opposed in all of the Mn–Mn pairs at 4.91 Å and all at 6.25 Å", "energy_meV_per_magnetic_atom": -0.5}, {"order": "spins opposed in half of the Mn–Mn pairs at 4.91 Å and none at 6.25 Å", "energy_meV_per_magnetic_atom": -0.1}, {"order": "parallel spins", "energy_meV_per_magnetic_atom": 0}]}, "ground_state": {"method": "r²SCAN+U", "program": "dft", "energy_above_hull_meV_per_atom": 29}, "notes_on_the_results": {"notes": ["By their coarse meshes of k-points, the list's energies can be several meV off.", "The lowest orders that were compared lie within 1 meV per magnetic atom of each other, so in this method the crystal would order only below about 10 K, if at all, unless other pairs of spins couple more strongly.", "Spins are opposed in half of the Mn–Mn pairs at 4.91 Å and in all at 6.25 Å. The spins form alternating (111) layers, 3.9 Å apart.", "This is the lowest state found from six collinear starts. The list's distances and energies, per Mn, are from rougher runs with fewer k-points, on the structure relaxed from parallel spins. With the full k-points, and relaxed only where that promised a gain, this state lies 0.6 meV per Mn below parallel spins. Relaxing this order promised next to no gain, so its structure is the one to which the parallel start relaxed. The list leaves out further states, from 0.0 up.", "The electrons with a U may settle in several states, and this is the lowest that a search found in this cell."]}}